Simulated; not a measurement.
{"formula": "La5Pd2Ge5", "space_group": "C2/m", "property": "Bader charges", "method": {"name": "r²SCAN, with Bader's analysis of the density", "program": "our DFT code", "known_error": "In our tests on over 100 crystals, our DFT code's and VASP's mean charges of an element differed by 0.01 e in the median, and by about 0.3 e at most, in perchlorates, where our DFT code's match a calculation with all the electrons."}, "notes": ["Sites are numbered by element in the order of the structure's list, and are given only where an element's atoms differ by 0.05 e or more.", "A Bader charge is not an oxidation state: in a salt it's usually smaller, and in an alloy it also counts how the atoms share the space.", "Our own script averages the atoms' charges, and gives any maximum of the density on a bond between two like atoms of a non-metal or metalloid to those atoms.", "Electrons between the atoms, as in an electride, count as an atom's unless the density has a maximum there."], "values": {"mean_charges_e": {"La": 1.49, "Pd": -0.92, "Ge": -1.12}, "charges_of_unlike_sites_e": {"La1": 1.56, "La2": 1.48, "La3": 1.46, "Ge1": -0.86, "Ge2": -1.03, "Ge3": -1.35}, "mean_basin_volumes_Å3": {"La": 23.3, "Pd": 22.7, "Ge": 28.5}}, "structure": {"cell": {"a": 15.802, "b": 4.439, "c": 11.574, "beta": 131.41}, "sites": [["La", "2a", 0, 0, 0], ["La", "4i", 0.1122, 0, 0.4186], ["La", "4i", 0.1943, 0, 0.818], ["Pd", "4i", 0.3564, 0, 0.7446], ["Ge", "2d", 0, 0.5, 0.5], ["Ge", "4i", 0.254, 0, 0.3135], ["Ge", "4i", 0.4408, 0, 0.1603]], "relaxed_in": "r²SCAN", "starting_structure": "a calculated one from the Alexandria database"}, "ground_state": {"method": "r²SCAN", "program": "our DFT code", "energy_above_hull_meV_per_atom": 83, "magnetic_order": "none"}, "run_times": {"this_property": ["Our DFT code, r²SCAN single point with Bader charges (12 atoms, 375 k-points): 43 s on 16 vCPUs (Intel Xeon)."]}}